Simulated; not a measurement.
{"formula": "NaZnF3", "space_group": "Pnma", "property": "refractive index and optical absorption", "method": {"name": "r²SCAN by independent particles, moved to HSE06's gap, without excitons, local fields, phonons or spin–orbit coupling", "program": "dft", "known_error": "In our tests on 54 crystals with direct gaps over 1.2 eV, it missed the refractive index measured below the gap by 3% on average, while Abbe numbers were about a quarter too high, and absorption near the edge was often only half the measured."}, "notes": ["The onsets rest on HSE06's gap, which is too narrow in such halides, and leave out excitons, which lower a real edge and so take back part of that error. In our tests on five, that gap lay from 1.5 eV under the measured edge of absorption to 0.3 above it.", "The remaining notes are on the crystal's structure and ground state.", "The gap of a halide in r²SCAN is typically 25 to 35% too narrow, by our tests."], "structure": {"cell": {"a": 5.584, "b": 7.719, "c": 5.364}, "sites": [["Na", "4c", 0.0613, 0.25, 0.4821], ["Zn", "4a", 0, 0, 0], ["F", "4c", 0.4606, 0.25, 0.6087], ["F", "8d", 0.1997, 0.5568, 0.6954]], "relaxed_in": "r²SCAN", "starting_structure": "a measured one from the Crystallography Open Database"}, "values": {"refractive_index_at_long_wavelengths": 1.44, "electronic_permittivity": 2.07, "refractive_index_at_589_nm": 1.45, "birefringence_at_long_wavelengths": 0.001, "birefringence_at_589_nm": 0.001, "abbe_number": 91, "onset_of_direct_absorption_at_1_per_μm_eV": 8.08, "onset_above_band_gap_eV": 1.69, "onset_of_direct_absorption_at_10_per_μm_eV": 8.37, "direct_absorption_at_589_nm_per_μm": 0, "efficiency_of_an_ideal_solar_cell_0.5_μm_thick_by_direct_absorption_percent": 0.0}, "measured": ["Measured: refractive index 1.44 (powder, at 589 nm, grain immersion in white light)."], "ground_state": {"method": "r²SCAN", "program": "dft", "energy_above_hull_meV_per_atom": 0, "magnetic_order": "none"}, "notes_on_the_results": {"notes": ["Every transition is moved up by 1.75 eV, which makes the least direct gap 6.39 eV, as in HSE06. That is also its band gap.", "The transition across r²SCAN's least direct gap, at Γ, is forbidden or nearly so: its Kane energy 2|p|²/m is under 0.01 eV. The first transition at that point whose mean Kane energy is 1 eV or more lies 1.78 eV higher.", "Direct absorption that is under 1 per μm, but can still matter in a thick piece, begins at the least direct gap of 6.39 eV.", "The polarisations' onsets lie close together: their spread, from where one reaches 1 per μm to where all do, is 0.04 eV.", "Up to 13 eV, the mean ε₂, smoothed, has a peak of 1.2 at 10.3 eV."]}, "run_times": {"this_property": ["HSE06 single point with band energies (20 atoms, 24 k-points, bands at 5 k-points): 18 s on 16 vCPUs (AMD EPYC).", "r²SCAN single point with independent-particle optics, 2 runs (20 atoms, 72 k-points): 16 s (1 k-point for the optics, 36 empty bands) and 5.0 min (54 empty bands) on 4 vCPUs (AMD EPYC).", "Together these used 26 vCPU-minutes."]}}